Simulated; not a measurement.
{"formula": "YPdPt", "space_group": "Cmcm", "property": "Bader charges", "method": {"name": "r²SCAN, with Bader's analysis of the density", "program": "our DFT code", "known_error": "In our tests on over 100 crystals, our DFT code's and VASP's mean charges of an element differed by 0.01 e in the median, and by about 0.3 e at most, in perchlorates, where our DFT code's match a calculation with all the electrons."}, "notes": ["A Bader charge is not an oxidation state: in a salt it's usually smaller, and in an alloy it also counts how the atoms share the space.", "Our own script averages the atoms' charges, and gives any maximum of the density on a bond between two like atoms of a non-metal or metalloid to those atoms.", "Electrons between the atoms, as in an electride, count as an atom's unless the density has a maximum there.", "The values leave out spin–orbit coupling."], "values": {"mean_charges_e": {"Y": 1.79, "Pd": -0.81, "Pt": -0.97}, "mean_basin_volumes_Å3": {"Y": 14.1, "Pd": 20.1, "Pt": 22.6}}, "structure": {"cell": {"a": 4.404, "b": 9.155, "c": 5.637}, "sites": [["Y", "4c", 0, 0.3076, 0.25], ["Pd", "4c", 0, 0.6069, 0.25], ["Pt", "4a", 0, 0, 0]], "relaxed_in": "r²SCAN", "starting_structure": "a calculated one from the Alexandria database"}, "ground_state": {"method": "r²SCAN", "program": "our DFT code", "energy_above_hull_meV_per_atom": 41, "magnetic_order": "none"}, "run_times": {"this_property": ["Our DFT code, r²SCAN single point with Bader charges (6 atoms, 756 k-points): 21 s on 4 vCPUs (AMD EPYC)."]}}